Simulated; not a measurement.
{"formula": "LaCuO3", "space_group": "R-3c", "property": "surface energy and band edges", "of": {"face": "(1 0 -1 1)", "termination": "half a plane of LaO, with O at 0.24 Å beneath it as cut"}, "method": {"name": "r²SCAN on a slab", "program": "dft", "known_error": "Magnets with a gap are untested, and on ten faces of other crystals ionisation energies were on average 0.8 eV too low in r²SCAN and 0.4 eV off in HSE06, and up to 1.7 and 1.1 too low."}, "notes": ["The slab was started in the crystal's magnetic order, and no other was tried at the face.", "The band edges are the crystal's own, and leave out the face's states in the gap.", "The moments are sizes, for each element's outermost atoms, however deep those lie. Each is within a sphere whose radius is about 0.4 of its atom's shortest bond, so a change in that bond at the face changes the value by that alone.", "The cut leaves half of one plane on each side, and a face that ends in a whole plane can have very different values.", "The cut breaks 31.2 La–O (2.46 to 3.04 Å) and 11.7 Cu–O (1.95 Å) bonds per nm², for the two new faces together.", "The slab's atoms weren't shaken in DFT, so any distortion that orders the orbitals at the face may have been missed. In our tests with a U on six faces whose ions have a choice of orbitals, shaking lowered two surface energies, by 12 and 23%.", "The slab is bare and stoichiometric. A learned potential (PET-OMat) chose its cut and starting positions, from which r²SCAN relaxed it, with its middle held. A reconstruction may have been missed.", "The remaining notes are on the crystal's structure and ground state.", "The measured crystal that matches it was made under high pressure, and may be only metastable at normal pressure.", "r²SCAN can choose the wrong magnetic order, or give one to a crystal that really has none."], "caution": "The crystal's structure or ground state is in some doubt; see the notes after the results.", "structure": {"cell": {"a": 5.495, "c": 13.177}, "sites": [["La", "6a", 0, 0, 0.25], ["Cu", "6b", 0, 0, 0], ["O", "18e", 0.4471, 0, 0.25]], "relaxed_in": "r²SCAN", "starting_structure": "a measured one from the Crystallography Open Database", "slab": {"atoms": 100, "thickness_A": 22.4, "surface_cell": {"a": 5.49, "b": 9.34, "gamma": 90.0}}}, "values": {"surface_energy_J_per_m2": 1.54, "ionisation_energy_eV": 5.07, "electron_affinity_eV": 4.62, "gap_at_face_eV": 0.3, "filled_surface_states_above_valence_top_eV": 0.15, "tensile_surface_stress_averaged_over_directions_N_per_m": 0.8, "outer_atoms_move_out_from_slab_middle_A": {"La": -0.12, "O": -0.18}, "moment_within_spheres_of_topmost_atoms_μB": {"Cu": {"least": 0.03, "greatest": 0.44}}, "their_moment_within_spheres_in_the_crystal_μB": {"Cu": 0.71}}, "ground_state": {"method": "r²SCAN", "program": "dft", "energy_above_hull_meV_per_atom": 0, "magnetic_order": "antiferromagnetic"}, "notes_on_the_results": {"notes": ["A calculation of the band edges in HSE06 failed.", "The remaining notes are on the crystal's structure and ground state.", "Without a U, the gap in r²SCAN of a compound with moments on an open d shell can be several times too narrow."]}, "run_times": {"this_property": ["The learned potential PET-OMat, first guess at the structure, which DFT may not use (10 atoms): 8 s on 4 vCPUs (Intel Xeon).", "The learned potential PET-OMat, screening and relaxations of candidate slabs, 3 runs (at most 96 atoms): from 81 s (1 face) to 3.1 min (13 faces) on 16 vCPUs, summing to 5.9 min.", "r²SCAN relaxation in a fixed cell, 11 runs (spin-polarised, cell with vacuum): from 4.4 min (40 atoms, 15 k-points, 7 steps) to 1.7 h (100 atoms, 15 k-points, 7 steps) on 16 vCPUs (AMD EPYC), summing to 4.9 h.", "r²SCAN relaxation in a fixed cell (40 atoms, 15 k-points, spin-polarised, cell with vacuum, 12 steps): 41 min on 32 vCPUs (AMD EPYC).", "r²SCAN single point, 12 runs (spin-polarised): from 35 s (20 atoms, 144 k-points) to 21 min (100 atoms, 18 k-points, cell with vacuum) on 16 vCPUs (AMD EPYC), summing to 80 min.", "HSE06 single point with band energies (10 atoms, 4×4×4 k-mesh, bands at 1 k-point, spin-polarised): 39 s on 16 vCPUs (AMD EPYC).", "r²SCAN single point with band energies, 2 runs (10 atoms, bands at 1 k-point, spin-polarised): 18 s (4×4×4 k-mesh) and 27 s (162 k-points) on 4 vCPUs (Intel Xeon).", "r²SCAN single point with band energies (100 atoms, 18 k-points, bands at 22 k-points, spin-polarised, cell with vacuum): 43 min on 16 vCPUs (AMD EPYC).", "HSE06 single point, 2 runs (40 atoms, 12 k-points, spin-polarised, cell with vacuum): 2.4 to 3.7 h each on 16 vCPUs (AMD EPYC).", "r²SCAN relaxation in a fixed cell, with its SCF unconverged (40 atoms, 15 k-points, spin-polarised, cell with vacuum, 3 steps): 13 min on 16 vCPUs (AMD EPYC).", "HSE06 single point, with its SCF unconverged (60 atoms, 6 k-points, spin-polarised, cell with vacuum): 13 min on 16 vCPUs (AMD EPYC).", "HSE06 single point, unfinished (60 atoms, 6 k-points, spin-polarised, cell with vacuum): 5.0 h on 16 vCPUs (AMD EPYC).", "Together these used 320 vCPU-hours.", "These runs were for 3 cuts of its faces together."]}}